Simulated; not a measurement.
{"formula": "MnNi15Sn4", "space_group": "P4/mmm", "property": "magnetocrystalline anisotropy and orbital moments", "method": {"name": "r²SCAN with spin–orbit coupling, in the projected form, by second variation, summed by tetrahedra", "program": "dft", "known_error": "On 20 ferromagnetic metals in our tests, given their measured structures and orders, it had the measured easy direction for 16 and the anisotropy constant within a factor of two for 10, but another order can reverse its sign. r²SCAN has no unique form for spins that can tilt. On 60 random magnets with small cells, in the DFT code but with smearing, older PAW data and coarser k-meshes, the spin–orbit part in its multicollinear form, which we trust less, differed from the projected form's by a median of 21%, and had the other sign for 6. In the projected form, second variation came within 10% of self-consistent runs for 56 of the 58 of those that had both."}, "notes": ["These values belong to the calculated collinear order, which may well not be the real one, and another order would have others.", "The anisotropy is for 0 K, and includes the dipolar energy. We haven't tested the orbital moments against measurements.", "An element's sites are numbered as they come in the structure.", "The remaining notes are on the crystal's structure and ground state.", "r²SCAN can give a metal moments that are too large, or that the real one lacks, and can choose the wrong order."], "caution": "Some of these results are doubtful; see the notes after them.", "values": {"anisotropy_constant_MJ_per_m3": 0.0054, "anisotropy_energy_meV_per_magnetic_atom": 0.0014, "easy_axis": "c", "direction_is_clear_of_the_k_point_error": false, "spin_magnetisation_T": 0.34, "orbital_moments_μB": {"spins along c": {"Mn": 0.014, "Ni1": 0.04, "Ni2": 0.005, "Ni3": 0.007, "Ni4": 0.0, "Ni5": 0.034, "Ni6": 0.009}, "spins along a": {"Mn": 0.016, "Ni1": 0.04, "Ni2": 0.002, "Ni3": 0.018, "Ni4": 0.007, "Ni5": 0.029, "Ni6": 0.006}}}, "structure": {"cell": {"a": 3.672, "c": 18.242}, "sites": [["Mn", "1a", 0, 0, 0], ["Ni", "1c", 0.5, 0.5, 0], ["Ni", "2e", 0, 0.5, 0.5], ["Ni", "2h", 0.5, 0.5, 0.1966], ["Ni", "2h", 0.5, 0.5, 0.3985], ["Ni", "4i", 0, 0.5, 0.0929], ["Ni", "4i", 0, 0.5, 0.2966], ["Sn", "2g", 0, 0, 0.1944], ["Sn", "2g", 0, 0, 0.3984]], "relaxed_in": "r²SCAN", "starting_structure": "a calculated one from the Alexandria database"}, "ground_state": {"method": "r²SCAN", "program": "dft", "energy_above_hull_meV_per_atom": 16, "magnetic_order": "ferromagnetic", "kind_of_order_is_decided_in_this_method": false}, "notes_on_the_results": {"notes": ["Spin–orbit coupling is added to the collinear state by second variation. In r²SCAN the spin moments within atomic spheres are Mn 3.61, Ni1 0.73, Ni2 0.05, Ni3 0.22, Ni4 0.07, Ni5 0.55, Ni6 0.10 μB. The magnetic atoms are taken to be those of Mn, Ni1 and Ni5.", "The easy axis comes out as c. Spins at right angles to it, along a, cost 0.0014 meV per magnetic atom more, so K = 0.005 MJ/m³, to within about 0.068 from the k-points and how they are summed. K is too near its error, so which direction is easier isn't settled.", "In meV per magnetic atom, the energy along a less that along c is made of +0.0200 from spin–orbit coupling in second variation with smearing, +0.0070 from removing the smearing and −0.0256 from the dipolar fields between the atoms (without a sample's shape). Half the change in each element's spin–orbit energy is Mn +0.0114, Ni +0.0041, Sn +0.0067. That splits what two elements cause together equally between them, and would add up to the first part if second order were exact.", "Orbital moments are means over a site's atoms, projected on orthogonalised (Löwdin) atomic orbitals, in second variation, and positive where parallel to the atom's spin.", "The anisotropy field 2|K|/M would be 0.040 T and the hardness 0.25, but no field, magnetic hardness or energy product is given as a value, since K's sign isn't settled.", "The dipolar part is summed over the spin density of the run without spin–orbit coupling. It leaves out each atom's field on itself, taking an atom to be all the points that lie nearest to it. With touching spheres as the atoms, it would be −0.0255 meV per magnetic atom, in place of −0.0256.", "In its projected form, r²SCAN sees the spin density only along the direction that is being tested, so a tilt of the spins away from that direction has no exchange field.", "The finest k-mesh has 1,296 points. The directions' energies are summed on it by tetrahedra, which have no smearing but converge more slowly with the k-mesh. The density, the spin and orbital moments and the elements' shares have a Gaussian smearing of 0.1 eV. The PAW data and the cutoff, of 528 eV, are the defaults of the DFT code.", "The remaining notes are on the crystal's structure and ground state.", "The magnetic order is undecided, since the lowest states are too close to rank with confidence."]}, "run_times": {"this_property": ["r²SCAN single point (20 atoms, 162 k-points, spin-polarised): 28 s on 8 vCPUs (AMD EPYC).", "NumPy and SciPy, dipolar sum over the spin density: 5 s on 8 vCPUs (AMD EPYC).", "r²SCAN single point with force-theorem magnetic anisotropy, continued from the converged state, 2 runs (20 atoms, 162 k-points, spin-polarised): 86 s and 4.3 min (1,296-point k-mesh for the non-self-consistent bands) on 8 vCPUs (AMD EPYC).", "Together these used 50 vCPU-minutes."]}}